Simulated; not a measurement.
{"formula": "Ni2RhSe4", "space_group": "P-1", "property": "relaxed structure and formation energy", "method": {"name": "r²SCAN", "program": "dft", "known_error": "On compounds other than oxides and halides in our tests, it missed measured formation enthalpies by 0.06 eV per atom and volumes by 1.6% on average. Its competing phases and elements may have used any of our builds. Put on one zero, their energies agreed within 0.13 meV per atom in nine of ten, but about one magnetic run in fifty ended in another state."}, "notes": ["A learned potential took the relaxation's first steps, and DFT finished it. No distortion of lower symmetry was looked for, except any that an order of spins or orbitals brings, so the crystal may be unstable against one.", "The hull is built from a list of measured and predicted phases of these elements, in the same method. Most of those were relaxed by a learned potential and then loosely by DFT, which in a few left the potential's cell as it was.", "In our tests the cohesive energies of 22 transition metals missed by 0.4 eV per atom on average, and a compound carries its elements' errors in proportion.", "The states at the Fermi level are averaged over about 0.1 eV.", "A label such as Se1 counts that element's sites, in the structure's order.", "The formation energy is relative to ferromagnetic fcc Ni, fcc Rh and trigonal Se."], "values": {"formation_energy_eV_per_atom": -0.398, "energy_above_hull_meV_per_atom": 28, "cohesive_energy_eV_per_atom": 3.95, "band_gap_eV": 0.0, "states_at_fermi_level_per_eV_per_atom": 0.47, "unenhanced_sommerfeld_coefficient_mJ_per_K2_per_mol_of_atoms": 1.11, "density_g_per_cm3": 7.22, "volume_Å3_per_atom": 17.63, "magnetic_order": "none", "dimensions_of_bonding": 3, "is_polar": false, "nearest_neighbours_Å": {"Ni–Se": 2.33, "Rh–Se": 2.5}, "neighbours": {"Ni": "5 Se at 2.33 to 2.39 Å and 1 Ni at 2.88 Å [NiSe₅ square pyramid]", "Rh": "6 Se (2 at 2.50, 2 at 2.51 and 2 at 2.52 Å) [RhSe₆ octahedron, angles 80 to 100°]", "Se1": "3 Ni (1 at 2.33, 1 at 2.34 and 1 at 2.39 Å) and 1 Rh at 2.51 Å", "Se2": "2 Ni at 2.38 and 2.39 Å and 2 Rh at 2.50 and 2.52 Å"}, "shortest_distances_of_other_pairs_Å": {"Ni–Rh": 3.11, "Rh–Rh": 3.86}, "lowest_mixture_of_other_formulas": [{"formula": "Ni3Se4", "space_group": "Fd-3m", "share_of_atoms": 0.5, "formation_energy_eV_per_atom": -0.368, "structure_is_from": "the Materials Project"}, {"formula": "NiRh2Se4", "space_group": "Fd-3m", "share_of_atoms": 0.5, "formation_energy_eV_per_atom": -0.484, "structure_is_by_analogy": true}], "energy_above_that_mixture_meV_per_atom": 28}, "structure": {"cell": {"a": 3.862, "b": 6.027, "c": 6.008, "alpha": 64.72, "beta": 85.35, "gamma": 77.42}, "sites": [["Ni", "2i", 0.3609, 0.4458, 0.3173], ["Rh", "1a", 0, 0, 0], ["Se", "2i", 0.0918, 0.7505, 0.4564], ["Se", "2i", 0.4117, 0.2548, 0.0374]], "relaxed_in": "r²SCAN", "before_relaxation": {"source": "a calculated one from the Alexandria database", "space_group": "P-1", "cell": {"a": 3.921, "b": 5.981, "c": 6.017, "alpha": 65.51, "beta": 85.72, "gamma": 77.01}, "sites": [["Ni", "2i", 0.3784, 0.4397, 0.3258], ["Rh", "1a", 0, 0, 0], ["Se", "2i", 0.0758, 0.7582, 0.4568], ["Se", "2i", 0.4102, 0.2588, 0.033]]}}, "notes_on_the_results": {"notes": ["Through its 5 Se, Ni shares edges with 3 Ni and 1 Rh, and corners with 2 Ni (Ni–Se–Ni 110°) and 5 Rh. Through its 6 Se, Rh shares edges with 2 Ni and 2 Rh, and corners with 10 Ni.", "Another structure of this formula, one built by analogy with a form of Ni₂RhS₄, in space group Imma, lies 27 meV per atom below the crystal. That structure has a formation energy of −0.425 eV per atom and 18.2 Å³ per atom, and is listed with 14 atoms in its primitive cell. On its own mesh of k-points, that structure's gap is zero in r²SCAN.", "The NiRh₂Se₄ in the mixture lies 49 meV per atom below a measured form, which is in space group C2/m (COD 1008058).", "No lower state came from starting with parallel or opposed spins."]}, "run_times": {"relaxation_and_ground_state": ["The learned potential PET-OMat, first guess at the structure, which DFT may not use (7 atoms): 7 s on 4 vCPUs (Intel Xeon).", "r²SCAN single point, 3 runs (7 atoms): from 18 s (360 k-points, light settings) to 28 s (96 k-points, spin-polarised) on 4 vCPUs (Intel Xeon), summing to 69 s.", "r²SCAN single point, 11 runs: from 4 s (7 atoms, 420 k-points, light settings) to 53 s (14 atoms, 210 k-points, spin-polarised, light settings) on 16 vCPUs, summing to 4.0 min.", "r²SCAN relaxation (7 atoms, 360 k-points, 7 steps): 19 s on 16 vCPUs (AMD EPYC).", "r²SCAN single point with band energies (7 atoms, 360 k-points, bands at 884 k-points): 14 s on 16 vCPUs (Intel Xeon).", "Together these used 78 vCPU-minutes."]}}